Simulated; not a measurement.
{"formula": "NbVO4", "space_group": "I4_1/a", "property": "refractive index and optical absorption", "method": {"name": "r²SCAN+U by independent particles, moved to HSE06's gap, without excitons, local fields, phonons or spin–orbit coupling", "program": "dft", "known_error": "We have no test on magnets, and in our tests on 54 other crystals with direct gaps over 1.2 eV, it missed the refractive index measured below the gap by 3% on average."}, "notes": ["In a magnet one shift for all transitions is crude, and those within an ion's own shell, which colour many such crystals, are missing.", "HSE06 can hold up moments and open a false gap in a compound that is really a metal, as many with one d electron or a mixed valence are.", "The onsets share the error of HSE06's gap. In our tests on seven magnetic oxides of Ti or V, HSE06's gap was 0.9 to 2.2 eV wider than the measured one.", "Coordinates of k are in the reciprocal axes of the conventional cell.", "The remaining notes are on the crystal's structure and ground state.", "In our tests on oxides, the gap in r²SCAN with a U missed measured ones by 0.5 eV on average, and was about as often too wide as too narrow.", "r²SCAN+U can choose the wrong magnetic order, or give one to a crystal that really has none."], "caution": "Some of these results are doubtful; see the notes after them.", "values": {"refractive_index_at_long_wavelengths": 2.42, "electronic_permittivity": 5.83, "refractive_index_at_589_nm": 2.52, "refractive_index_at_589_nm_by_polarisation": {"across c": 2.58, "along c": 2.41}, "birefringence_at_long_wavelengths": 0.148, "birefringence_at_589_nm": 0.168, "abbe_number": null, "onset_of_direct_absorption_at_1_per_μm_eV": 2.85, "onset_above_band_gap_eV": 0.37, "onset_of_direct_absorption_at_10_per_μm_eV": 3.51, "direct_absorption_at_589_nm_per_μm": 0, "efficiency_of_an_ideal_solar_cell_0.5_μm_thick_by_direct_absorption_percent": 5.6}, "structure": {"origin_choice": 2, "cell": {"a": 4.871, "c": 10.229}, "sites": [["Nb", "4a", 0, 0.25, 0.125], ["V", "4b", 0, 0.25, 0.625], ["O", "16f", 0.2613, 0.001, 0.2827]], "relaxed_in": "r²SCAN+U (U = 1 eV on V)", "starting_structure": "a calculated one from the Materials Project"}, "ground_state": {"method": "r²SCAN+U", "program": "dft", "energy_above_hull_meV_per_atom": 86, "magnetic_order": "ferromagnetic"}, "notes_on_the_results": {"notes": ["Every transition is moved up by 1.24 eV, which makes the least direct gap 2.78 eV, as in HSE06. The band gap in HSE06 is 2.49 eV, and without phonons nothing is absorbed between the two.", "The transition across r²SCAN+U's least direct gap, at a point near k = (0.53, 0.34, 0), is weak: its Kane energy 2|p|²/m is 0.03 eV, as a mean over polarisations (0.00 across c and 0.08 along c). No transition at that point up to 3.0 eV higher has a mean Kane energy of 1 eV.", "Some polarisation reaches 1 per μm at 2.79 eV, and at 2.90 eV all of them do, a spread of 0.11 eV. By axis, it is first reached at 2.90 eV across c and 2.79 eV along c.", "Up to 10 eV, the mean ε₂, smoothed by 0.1 eV, has peaks of 2.6 at 3.9 eV and 8.5 at 7.4 eV.", "The mean index rises by 0.1057 from 656 to 486 nm, for an Abbe number of 14.4, which doesn't count, since with phonons the crystal would absorb some of that light across its indirect gap.", "Sunlight (AM1.5G) offers 6.4 mA/cm² above the band gap of 2.49 eV, of which a film 500 nm thick on a mirror, with no reflection at its front, absorbs 2.8 by direct transitions. With only the radiative loss of a perfect absorber with that gap, a film's efficiency would be 5.6%.", "The remaining notes are on the crystal's structure and ground state.", "The crystal lies 86 meV per atom above another structure of this formula, one from OQMD in space group C2/m.", "The gap depends on the magnetic order: on the k-points of the final runs in r²SCAN+U, an order with opposed spins at +2.4 meV per V has a gap about 0.3 eV wider than the given order's."]}, "run_times": {"this_property": ["HSE06 single point with band energies (12 atoms, 75 k-points, bands at 7 k-points, spin-polarised): 22 s on 16 vCPUs (AMD EPYC).", "r²SCAN+U single point with independent-particle optics (12 atoms, 8×8×8 k-mesh, 102 bands, k·p interpolation between the k-points, spin-polarised): 28 s on 16 vCPUs (AMD EPYC).", "r²SCAN+U single point with independent-particle optics (12 atoms, 8×8×8 k-mesh, 1 k-point for the optics, 37 empty bands, spin-polarised): 22 s on 16 vCPUs (AMD EPYC).", "Together these used 19 vCPU-minutes."]}}